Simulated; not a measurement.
{"formula": "Sc6NpO12", "space_group": "R-3", "property": "refractive index and optical absorption", "method": {"name": "r²SCAN by independent particles, moved to HSE06's gap, without excitons, local fields, phonons or spin–orbit coupling", "program": "dft", "known_error": "We have no test on magnets, and in our tests on 54 other crystals with direct gaps over 1.2 eV, it missed the refractive index measured below the gap by 3% on average."}, "notes": ["In a magnet one shift for all transitions is crude, and those within an ion's own shell, which colour many such crystals, are missing. With Np, spin–orbit coupling could lower the edge by anything from almost nothing to about 1.2 eV, and no value from this spectrum is corrected for that. If p, d or f levels of Np form a band edge, spin–orbit coupling mixes them, which can brighten a weak or forbidden transition, though not one that parity forbids, and can shrink the spread between polarisations. r²SCAN misplaces the f levels of Np, so the transitions from or to them are unreliable.", "Spin–orbit coupling, which is left out, splits a partly filled f shell, and may change the gap and this spectrum markedly.", "The onsets share the error of HSE06's gap. We have no test on such magnets, and in our tests on four magnetic dioxides of actinides HSE06 missed the measured gap by 0.3 eV on average.", "Coordinates of k are in the reciprocal axes of the conventional cell.", "The remaining notes are on the crystal's structure and ground state.", "A partly filled 5f shell has several states in r²SCAN, and a calculation can end in one that is up to 0.1 eV per atom above the lowest, with another gap and another ranking of the magnetic orders.", "The ground state's moments on neptunium are the spins alone, without the orbital moments that spin–orbit coupling brings. The real moments on neptunium, and their order, may be quite different, or they may vanish.", "r²SCAN puts the filled 5f levels of neptunium too high and the empty ones too low, so the real gap may be much wider than r²SCAN's, as it was by 1.5 to 2 eV in our tests of three dioxides.", "With spin–orbit coupling a gap in r²SCAN is usually too narrow, so it needn't be nearer the real one than the gap without.", "r²SCAN can choose the wrong magnetic order, or give one to a crystal that really has none."], "caution": "The crystal's structure or ground state is in some doubt; see the notes after the results.", "structure": {"cell": {"a": 9.405, "c": 8.795}, "sites": [["Sc", "18f", 0.0286, 0.2455, 0.6363], ["Np", "3a", 0, 0, 0], ["O", "18f", 0.0212, 0.1955, 0.8779], ["O", "18f", 0.0228, 0.2137, 0.3925]], "relaxed_in": "r²SCAN", "starting_structure": "a calculated one from the Alexandria database"}, "values": {"refractive_index_at_long_wavelengths": 2.06, "electronic_permittivity": 4.26, "refractive_index_at_589_nm": 2.11, "refractive_index_at_589_nm_by_polarisation": {"across c": 2.13, "along c": 2.07}, "birefringence_at_long_wavelengths": 0.055, "birefringence_at_589_nm": 0.06, "abbe_number": 34, "onset_of_direct_absorption_at_1_per_μm_eV": 4.74, "onset_above_band_gap_eV": 0.72, "onset_of_direct_absorption_at_10_per_μm_eV": 4.92, "direct_absorption_at_589_nm_per_μm": 0, "efficiency_of_an_ideal_solar_cell_0.5_μm_thick_by_direct_absorption_percent": 0.0}, "ground_state": {"method": "r²SCAN", "program": "dft", "energy_above_hull_meV_per_atom": 0, "magnetic_order": "ferromagnetic", "kind_of_order_is_decided_in_this_method": false}, "notes_on_the_results": {"notes": ["Every transition is moved up by 1.81 eV, which makes the least direct gap 4.04 eV, as in HSE06. The band gap in HSE06 is 4.02 eV, and without phonons nothing is absorbed between the two.", "The transition across r²SCAN's least direct gap, at the zone-boundary point k = (0.5, 0, 0.5), is forbidden or nearly so: its Kane energy 2|p|²/m is under 0.01 eV. The first transition at that point whose mean Kane energy is 1 eV or more lies 3.00 eV higher.", "Direct absorption that is under 1 per μm, but can still matter in a thick piece, begins at the least direct gap of 4.04 eV.", "Some polarisation reaches 1 per μm at 4.72 eV, and at 4.83 eV all of them do, a spread of 0.11 eV. By axis, it is first reached at 4.72 eV across c and 4.83 eV along c.", "Up to 11 eV, the mean ε₂, smoothed by 0.1 eV, has a peak of 6.9 at 10.4 eV.", "The remaining notes are on the crystal's structure and ground state.", "The magnetic order is undecided, since the lowest states are too close to rank with confidence."]}, "run_times": {"this_property": ["HSE06 single point with band energies, 2 runs (19 atoms, 54 k-points, bands at 4 k-points, spin-polarised): 3.4 to 3.8 min each on 16 vCPUs.", "PBEsol+U single point, 2 runs (19 atoms, 3×3×3 k-mesh, spin-polarised): 7 to 8 s each on 4 vCPUs.", "PBEsol+U search for the lowest filling of the orbitals (19 atoms, 3×3×3 k-mesh, spin-polarised, light settings): 4.0 min on 4 vCPUs (Intel Xeon 6975P-C).", "r²SCAN single point with independent-particle optics, 2 runs (19 atoms, 160 k-points, spin-polarised): 83 s (1 k-point for the optics, 69 empty bands) and 44 min (94 empty bands, k·p interpolation between the k-points) on 4 vCPUs (Intel Xeon).", "Together these used 5.2 vCPU-hours."]}}